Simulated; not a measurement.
{"formula": "LiAc3B2O8", "space_group": "P-3m1", "property": "Bader charges", "method": {"name": "r²SCAN, with Bader's analysis of the density", "program": "our DFT code", "known_error": "In our tests on over 100 crystals, our DFT code's and VASP's mean charges of an element differed by 0.01 e in the median, and by about 0.3 e at most, in perchlorates, where our DFT code's match a calculation with all the electrons."}, "notes": ["Sites are numbered by element in the order of the structure's list, and are given only where an element's atoms differ by 0.05 e or more.", "A Bader charge is not an oxidation state: in a salt it's usually smaller, and in an alloy it also counts how the atoms share the space.", "Our own script averages the atoms' charges, and gives any maximum of the density on a bond between two like atoms of a non-metal or metalloid to those atoms.", "The values leave out spin–orbit coupling.", "The remaining notes are on the crystal's structure and ground state.", "The gap in r²SCAN is typically 20 to 30% too narrow, by our tests."], "values": {"mean_charges_e": {"Li": 0.91, "Ac": 2.28, "B": 2.4, "O": -1.57}, "charges_of_unlike_sites_e": {"Ac1": 2.32, "Ac2": 2.26}, "mean_basin_volumes_Å3": {"Li": 3.0, "Ac": 19.8, "B": 1.2, "O": 12.8}}, "structure": {"cell": {"a": 5.319, "c": 6.822}, "sites": [["Li", "1a", 0, 0, 0], ["Ac", "1b", 0, 0, 0.5], ["Ac", "2d", "1/3", "2/3", 0.1603], ["B", "2d", "1/3", "2/3", 0.7206], ["O", "2d", "1/3", "2/3", 0.5088], ["O", "6i", 0.1814, 0.8186, 0.804]], "relaxed_in": "r²SCAN", "starting_structure": "a calculated one from the Alexandria database"}, "ground_state": {"method": "r²SCAN", "program": "our DFT code", "energy_above_hull_meV_per_atom": 21, "magnetic_order": "none"}, "run_times": {"this_property": ["Our DFT code, r²SCAN single point with Bader charges (14 atoms, 288 k-points): 36 s on 4 vCPUs (Intel Xeon)."]}}